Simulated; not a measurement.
{"formula": "Li3Sc2VO6", "space_group": "P-1", "property": "relaxed structure and formation energy", "method": {"name": "r²SCAN+U (U = 1 eV on V)", "program": "dft", "known_error": "On oxides and halides with a U in our tests, it missed measured formation enthalpies by 0.03 eV per atom and volumes by 1% on average. Its competing phases and elements may have used any of our builds. Put on one zero, their energies agreed within 0.13 meV per atom in nine of ten, but about one magnetic run in fifty ended in another state."}, "notes": ["A learned potential took the relaxation's first steps, and DFT finished it. No distortion of lower symmetry was looked for, except any that an order of spins or orbitals brings, so the crystal may be unstable against one.", "The hull is built from a list of measured and predicted phases of these elements, in the same method. Most of those were relaxed by a learned potential and then loosely by DFT, which in a few left the potential's cell as it was.", "The energies of the metals with a U, and of O₂, F₂ and Cl₂, each have a shift that is fitted to measured formation enthalpies.", "A label such as Li1 counts that element's sites, in the structure's order.", "The formation energy is relative to bcc Li, hcp Sc (ferromagnetic in r²SCAN, unlike the real metal; the moments lower that metal by about 40 meV per Sc atom), V's fitted energy and O₂'s fitted energy.", "Our list of phases has no other structure of this formula, so none was compared.", "Its gap is called direct or indirect in the zone of the magnetic cell, which is twice as large as the crystal's primitive cell and folds its bands.", "In our tests on oxides, the gap in r²SCAN with a U missed measured ones by 0.5 eV on average, and was about as often too wide as too narrow.", "r²SCAN+U can choose the wrong magnetic order, or give one to a crystal that really has none.", "With a U, an order of the d orbitals can distort a crystal far more than it really does."], "caution": "Some of these results are doubtful; see the notes after them.", "structure": {"cell": {"a": 3.05, "b": 5.98, "c": 6.746, "alpha": 101.7, "beta": 102.84, "gamma": 90.36}, "sites": [["Li", "1a", 0, 0, 0], ["Li", "2i", 0.3435, 0.6743, 0.6866], ["Sc", "2i", 0.3335, 0.1729, 0.6696], ["V", "1c", 0, 0.5, 0], ["O", "2i", 0.1569, 0.5829, 0.3123], ["O", "2i", 0.1728, 0.0715, 0.3409], ["O", "2i", 0.4838, 0.7345, 0.0055]], "relaxed_in": "r²SCAN+U (U = 1 eV on V)", "before_relaxation": {"source": "a calculated one from the Alexandria database", "space_group": "C2/m", "cell": {"a": 13.303, "b": 3.078, "c": 6.062, "beta": 102.33}, "sites": [["Li", "2a", 0, 0, 0], ["Li", "4i", 0.3389, 0, 0.6698], ["Sc", "4i", 0.334, 0, 0.1729], ["V", "2c", 0, 0, 0.5], ["O", "4i", 0.1592, 0, 0.5864], ["O", "4i", 0.1703, 0, 0.07], ["O", "4i", 0.4976, 0, 0.2679]]}}, "values": {"formation_energy_eV_per_atom": -3.003, "energy_above_hull_meV_per_atom": 39, "band_gap_eV": 1.48, "gap_is_direct": false, "least_direct_gap_eV": 1.57, "density_g_per_cm3": 3.65, "volume_Å3_per_atom": 9.77, "magnetic_order": "antiferromagnetic", "kind_of_order_is_decided_in_this_method": true, "net_moment_μB_per_formula_unit": 0.0, "dimensions_of_bonding": 3, "is_polar": false, "nearest_neighbours_Å": {"V–O": 2.01, "Li–O": 2.05, "Sc–O": 2.09}, "neighbours": {"Li1 and Li2": "6 O at 2.05 to 2.41 Å [LiO₆ octahedron, uneven bonds, angles 86 to 97°]", "Sc": "6 O at 2.09 to 2.12 Å [ScO₆ octahedron, angles 83 to 96°]", "V": "6 O (2 at 2.01, 2 at 2.02 and 2 at 2.12 Å) [VO₆ octahedron, angles 85 to 95°]", "O1": "1 V at 2.01 Å, 2 Sc at 2.09 and 2.10 Å and 3 Li (1 at 2.16, 1 at 2.17 and 1 at 2.41 Å)", "O2": "3 Sc (1 at 2.10, 1 at 2.11 and 1 at 2.12 Å) and 3 Li (1 at 2.17, 1 at 2.19 and 1 at 2.20 Å)", "O3": "2 V at 2.02 and 2.12 Å, 3 Li (1 at 2.05, 1 at 2.17 and 1 at 2.24 Å) and 1 Sc at 2.09 Å"}, "shortest_distances_of_other_pairs_Å": {"Li–V": 2.92, "Li–Li": 2.94, "Li–Sc": 2.98, "Sc–V": 3.02, "Sc–Sc": 3.05, "V–V": 3.05}, "lowest_mixture_of_other_formulas": [{"formula": "LiScO2", "space_group": "I4_1/amd", "share_of_atoms": 0.667, "formation_energy_eV_per_atom": -3.321, "structure_is_from": "the Materials Project"}, {"formula": "LiVO2", "space_group": "R-3m", "share_of_atoms": 0.333, "formation_energy_eV_per_atom": -2.481, "structure_is_from": "the Materials Project"}], "energy_above_that_mixture_meV_per_atom": 39}, "notes_on_the_results": {"notes": ["The crystal's relaxation began in space group C2/m with 12 atoms in the primitive cell, and didn't keep that symmetry.", "Through its 6 O, Li1 shares edges with 6 Li, 4 Sc and 2 V, and corners with 2 Sc and 4 V. Through its 6 O, Li2 shares edges with 6 Li, 4 Sc and 2 V, and corners with 5 Sc and 1 V. Through its 6 O, Sc shares edges with 6 Li, 4 Sc and 2 V, and corners with 6 Li. Through its 6 O, V shares edges with 6 Li, 4 Sc and 2 V, and corners with 6 Li.", "Against the structure on which the magnetic orders were first compared, the lowest one's relaxation shifts atoms by up to 0.06 Å.", "Occupations of the d shells' natural orbitals, out of 1 for each spin, with U = 1 eV on V: V, majority 0.98 × 2, 0.29, 0.22, 0.15 and minority 0.24, 0.20, 0.12, 0.08 × 2.", "The electrons with a U may settle in several states, and this is the lowest that a search found in this cell. The orbitals with a U have less symmetry than the starting structure, and the atoms were free to follow."]}, "run_times": {"relaxation_and_ground_state": ["The learned potential PET-OMat, first guess at the structure, which DFT may not use (12 atoms): 11 s on 4 vCPUs (Intel Xeon).", "r²SCAN+U single point, 13 runs: from 6 s (12 atoms, 60 k-points, light settings) to 29 s (12 atoms, 84 k-points, spin-polarised) on 4 vCPUs (Intel Xeon), summing to 3.8 min.", "r²SCAN+U single point, 10 runs (spin-polarised): from 5 s (24 atoms, 3×3×3 k-mesh, light settings) to 79 s (24 atoms, 192 k-points) on 16 vCPUs, summing to 4.1 min.", "r²SCAN+U search for the lowest filling of the orbitals, 3 runs (spin-polarised, light settings): from 33 s (12 atoms, 25 k-points) to 49 s (12 atoms, 30 k-points) on 4 vCPUs (Intel Xeon), summing to 2.0 min.", "r²SCAN+U relaxation, 3 runs (spin-polarised): from 12 s (12 atoms, 84 k-points, 8 steps) to 76 s (24 atoms, 48 k-points, 13 steps) on 16 vCPUs, summing to 1.8 min.", "r²SCAN+U single point with band energies, 3 runs (24 atoms, 192 k-points, spin-polarised): from 34 s (bands at 44 k-points) to 57 s (bands at 15 k-points) on 16 vCPUs (Intel Xeon), summing to 2.2 min.", "Together these used 2.5 vCPU-hours."]}}